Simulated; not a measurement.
{"formula": "NaAuS4O14", "space_group": "P2_1/c", "property": "elastic stiffness", "method": {"name": "r²SCAN, from the stresses under strains of about 1% with the atoms relaxed, at 0 K", "program": "dft", "known_error": "In our tests of r²SCAN on semiconductors and insulators without moments, the bulk modulus was typically 6% from the measured one (167 crystals), and the shear modulus 4%, mostly too high (57)."}, "notes": ["The constants are the independent ones, in Voigt's notation, with x along a and y in the plane of a and b.", "The first three moduli are a polycrystal's, as Hill's means of Reuss's and Voigt's bounds, and they give the sound speeds and the Debye temperature. The hydrostatic bulk modulus is a single crystal's, in the limit of zero pressure. The minimum conductivity is Cahill's estimate of what vibrations alone would carry in the same solid fully disordered, at high temperature, and isn't the crystal's.", "An elastically stable crystal can still have unstable vibrations.", "The values leave out spin–orbit coupling.", "The remaining notes are on the crystal's structure and ground state.", "In our tests on compounds of Rh, Ir, Pd, Pt or Au with oxygen or a halogen, the gap in r²SCAN was typically 30 to 50% narrower than HSE06's, which may itself be too wide."], "caution": "Some of these results are doubtful; see the notes after them.", "values": {"bulk_modulus_GPa": 17.1, "shear_modulus_GPa": 9.7, "young_modulus_GPa": 24.5, "poisson_ratio": 0.26, "elastically_stable": true, "elastic_constants_GPa": {"C11": 27.0, "C12": 9.7, "C13": 15.8, "C22": 48.3, "C23": 9.2, "C33": 24.3, "C44": 7.3, "C55": 19.2, "C66": 8.0, "C15": -9.7, "C25": 1.8, "C35": -8.4, "C46": 0.0}, "density_g_per_cm3": 3.22, "hydrostatic_bulk_modulus_GPa": 15.5, "bulk_modulus_bounds_GPa": [15.5, 18.8], "shear_modulus_bounds_GPa": [8.2, 11.2], "universal_anisotropy_index": 2.1, "bulk_over_shear_modulus": 1.77, "young_moduli_along_x_y_z_GPa": [15.0, 41.7, 14.1], "linear_compressibilities_along_x_y_z_per_TPa": [25.3, 8.99, 30.0], "longitudinal_sound_speed_km_per_s": 3.06, "transverse_sound_speed_km_per_s": 1.74, "mean_sound_speed_km_per_s": 1.93, "debye_temperature_K": 234, "minimum_lattice_thermal_conductivity_W_per_m_K": 0.6}, "structure": {"cell": {"a": 5.423, "b": 12.017, "c": 9.883, "beta": 113.67}, "sites": [["Na", "2a", 0, 0, 0], ["Au", "2d", 0.5, 0, 0.5], ["S", "4e", 0.2857, 0.0357, 0.7403], ["S", "4e", 0.351, 0.2259, 0.5821], ["O", "4e", 0.0714, 0.0015, 0.7795], ["O", "4e", 0.1853, 0.1559, 0.6635], ["O", "4e", 0.1813, 0.1805, 0.0233], ["O", "4e", 0.2765, 0.538, 0.1128], ["O", "4e", 0.3229, 0.1497, 0.4529], ["O", "4e", 0.3784, 0.7387, 0.8148], ["O", "4e", 0.4493, 0.5481, 0.6482]], "relaxed_in": "r²SCAN", "starting_structure": "a measured one from the Crystallography Open Database"}, "ground_state": {"method": "r²SCAN", "program": "dft", "energy_above_hull_meV_per_atom": 0, "magnetic_order": "none"}, "notes_on_the_results": {"notes": ["The crystal is so anisotropic that its polycrystal's shear modulus, and what follows from that, is only a rough guide."]}, "run_times": {"this_property": ["r²SCAN relaxation in a fixed cell for the elastic constants, 9 runs (40 atoms, 36 k-points): from 16 s (2 steps) to 61 s (10 steps) on 16 vCPUs, summing to 6.7 min."]}}